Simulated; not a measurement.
{"formula": "LuAlO3", "space_group": "Imma", "property": "phonon spectrum", "method": {"name": "harmonic phonons by finite displacements in r²SCAN", "program": "Our DFT code for the forces and phonopy 4.13 for the interpolation, with our own scripts for the force constants and sums", "known_error": "In our tests of r²SCAN, 11 of 136 crystals with a measured structure had an imaginary mode, and in 7 crystals whose lowest mode was at 20i to 73i cm⁻¹, VASP's lay within 9 cm⁻¹ of it."}, "notes": ["The force constants are from frozen waves at 5 distinct wavevectors, on a superlattice that is at least 10 Å across.", "The LO–TO splitting is from Born charges and ε∞ found by perturbation theory in our DFT code with r²SCAN.", "The optical frequencies at Γ are without the shift of the longitudinal modes.", "The zone's boundary is listed only where a wave doubles the cell.", "The dispersion's lines are in the reciprocal axes of the conventional cell, and run from Γ up to the wave that doubles the primitive cell. A point with * is interpolated, which is least sure for the lowest branches, and can make a real mode imaginary. At ζ = 0 the longitudinal modes have their shift for that direction.", "A negative frequency is an imaginary one.", "Wavevectors q are in the reciprocal axes of the conventional cell. After ≡ comes the shortest equivalent one.", "The remaining notes are on the crystal's structure and ground state.", "The gap in r²SCAN is typically 20 to 30% too narrow, by our tests."], "caution": "Some of these results are doubtful; see the notes after them.", "values": {"has_imaginary_modes": true, "most_imaginary_frequency_cm-1": -131, "most_imaginary_at": "q = (0, 0, 1) ≡ (0, 1, 0)", "highest_frequency_cm-1": 810, "optical_frequencies_at_gamma_cm-1": [85, 93, 139, 152, 161, 220, 250, 251, 305, 384, 402, 406, 445, 454, 469, 473, 499, 515, 525, 526, 530, 544, 575, 621, 673, 741, 776], "highest_longitudinal_frequency_at_gamma_cm-1": 810, "frequencies_at_zone_boundary_cm-1": {"q = (0, 0, 1) ≡ (0, 1, 0)": [-131, 70, 89, 116, 145, 146, 185, 256, 262, 268, 320, 346, 358, 390, 394, 442, 446, 454, 464, 470, 536, 560, 572, 585, 611, 646, 666, 680, 719, 777], "q = (0, 1/2, 1/2)": [-30, 78, 100, 108, 118, 127, 207, 214, 253, 291, 309, 312, 360, 390, 396, 428, 452, 479, 481, 487, 495, 511, 559, 599, 610, 619, 638, 658, 788, 788], "q = (1/2, 1/2, 0)": [70, 70, 94, 94, 137, 137, 218, 218, 276, 276, 355, 355, 407, 407, 426, 426, 441, 441, 480, 480, 532, 532, 579, 579, 593, 593, 650, 650, 774, 774], "q = (1/2, 0, 1/2)": [80, 94, 101, 102, 106, 164, 218, 247, 256, 339, 368, 370, 373, 377, 378, 416, 427, 431, 451, 480, 492, 549, 554, 595, 616, 672, 683, 718, 719, 728]}, "dispersion_cm-1": {"(ζ, 0, 0)": {"ζ = 0": [0, 0, 0, 93, 139, 152, 161, 210, 220, 250, 251, 313, 384, 402, 406, 454, 469, 473, 499, 515, 525, 526, 530, 544, 575, 581, 621, 741, 776, 782], "ζ = 1/2*": [55, 77, 107, 114, 121, 148, 213, 238, 280, 283, 301, 381, 403, 412, 413, 418, 431, 444, 477, 507, 527, 535, 536, 592, 602, 619, 638, 662, 760, 781], "ζ = 1": [-131, 70, 89, 116, 145, 146, 185, 256, 262, 268, 320, 346, 358, 390, 394, 442, 446, 454, 464, 470, 536, 560, 572, 585, 611, 646, 666, 680, 719, 777]}, "(0, ζ, 0)": {"ζ = 0": [0, 0, 0, 85, 93, 139, 152, 161, 250, 251, 263, 305, 384, 406, 445, 454, 469, 473, 499, 508, 515, 525, 526, 544, 575, 605, 673, 729, 741, 776], "ζ = 1/2*": [-109, 74, 95, 109, 119, 140, 157, 201, 251, 258, 304, 305, 399, 407, 424, 443, 445, 456, 486, 487, 531, 531, 548, 572, 585, 626, 670, 711, 728, 781], "ζ = 1": [-131, 70, 89, 116, 145, 146, 185, 256, 262, 268, 320, 346, 358, 390, 394, 442, 446, 454, 464, 470, 536, 560, 572, 585, 611, 646, 666, 680, 719, 777]}, "(0, 0, ζ)": {"ζ = 0": [0, 0, 0, 85, 93, 139, 152, 161, 220, 251, 293, 305, 384, 402, 406, 445, 455, 469, 499, 502, 525, 526, 530, 544, 575, 621, 673, 684, 776, 810], "ζ = 1/2*": [-34, 74, 90, 106, 118, 142, 207, 231, 250, 268, 300, 348, 371, 377, 383, 422, 459, 465, 467, 499, 504, 518, 538, 609, 613, 621, 625, 679, 777, 795], "ζ = 1": [-131, 70, 89, 116, 145, 146, 185, 256, 262, 268, 320, 346, 358, 390, 394, 442, 446, 454, 464, 470, 536, 560, 572, 585, 611, 646, 666, 680, 719, 777]}}, "density_of_states": {"bin_width_cm-1": 50, "percent_of_modes": [1, 8, 10, 2, 6, 6, 6, 8, 10, 10, 8, 6, 8, 4, 3, 5, 0], "percent_imaginary": 1.1}, "mean_frequency_cm-1": null, "zero_point_energy_meV_per_atom": null, "vibrational_entropy_J_per_K_mol_atoms": null, "isochoric_heat_capacity_J_per_K_mol_atoms": null}, "structure": {"cell": {"a": 5.167, "b": 7.413, "c": 5.179}, "sites": [["Lu", "4e", 0, 0.25, 0.48], ["Al", "4a", 0, 0, 0], ["O", "4e", 0, 0.25, 0.8997], ["O", "8g", 0.25, 0.0557, 0.25]], "relaxed_in": "r²SCAN", "starting_structure": "a guess, made by putting other elements into another crystal's structure, and relaxing or resizing it with learned potentials"}, "ground_state": {"method": "r²SCAN", "program": "our DFT code", "energy_above_hull_meV_per_atom": 57, "magnetic_order": "none"}, "notes_on_the_results": {"notes": ["There are imaginary modes at 2 of the 5 wavevectors that were calculated. The lowest calculated mode is 131i cm⁻¹ at the zone-boundary point q = (0, 0, 1) ≡ (0, 1, 0). It has 52% of its kinetic energy on Lu and 48% on O. O moves furthest. So the crystal would distort at 0 K, unless zero-point motion prevents it. Heat can make such a structure stable, which harmonic phonons can't show.", "The sums over the modes don't count as values, since they need every mode to be real. With every imaginary mode, which is 1.1% of all, taken as a real one of the same size, the sums over the zone give a mean frequency of 400 cm⁻¹, a zero-point energy of 74.3 meV per atom, and at 298 K an entropy of 17.7 and a heat capacity of 18.0 J/(K·mol of atoms).", "The remaining notes are on the crystal's structure and ground state.", "Another structure of this formula, one from the Materials Project in space group Pnma, lies 50 meV per atom below the crystal."]}, "run_times": {"this_property": ["Our DFT code, r²SCAN single point, 46 runs: from 13 s (10 atoms, 128 k-points) to 55 s (20 atoms, 64 k-points) on 4 vCPUs (AMD EPYC), summing to 30 min.", "Our DFT code, r²SCAN DFPT permittivity and Born charges with their ground state (10 atoms, 5×5×5 k-mesh, further k-points of its own for the field's response): 6 s on 16 vCPUs (AMD EPYC).", "phonopy, phonon spectrum and thermal properties from given force constants (10 atoms): 6 s on 4 vCPUs (AMD EPYC).", "phonopy, phonon density of states from given force constants (10 atoms): 3 s on 4 vCPUs (AMD EPYC).", "phonopy, phonon dispersion from given force constants (10 atoms): 2 s on 4 vCPUs (AMD EPYC).", "Together these used 2.0 vCPU-hours."]}}